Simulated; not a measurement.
{"formula": "C6H7BrO3", "space_group": "P2_12_12_1", "property": "point defect", "of": {"defect": "C vacancy", "site_is_one_of": [["C", "4a", 0.0235, 0.1794, 0.1755], ["C", "4a", 0.0422, 0.5949, 0.4089], ["C", "4a", 0.1025, 0.4437, 0.8282], ["C", "4a", 0.1147, 0.7229, 0.2307], ["C", "4a", 0.1725, 0.3553, 0.7331], ["C", "4a", 0.2374, 0.4643, 0.9278]]}, "method": {"name": "r²SCAN+rVV10 supercell at one k-point, searched from several starting structures in PBEsol, corrected for its size, and set against HSE06's band edges", "program": "VASP 6.6.1, with our DFT code for the band edges and the permittivity, and pydefect 0.10.1 for the correction"}, "notes": ["Charges from +2 to −2 were calculated, in a supercell of 136 atoms whose images lie 10.5 Å apart. There, at one mean-value k-point, away from Γ, VASP relaxed 13 defect structures with PBEsol, and then, with r²SCAN+rVV10, the best at each charge that the defect held. A relaxation stops, often at its first step in the second functional, once it is predicted to gain under 4 meV more in the first or 8 meV in the second, and that gain is counted. One that runs out of steps may have up to 50 meV left. The size correction (after Kumagai and Oba) uses a static permittivity of 3.1 to 4.1 by axis. Of the six sites that C has, only three were calculated.", "Only the nearest neighbours are listed, so longer bonds may be left out.", "The remaining notes are on the crystal's structure and ground state.", "In a crystal of molecules, the gap in r²SCAN+rVV10 was typically 35 to 45% narrower than by G₀W₀ in our tests."], "caution": "Some of these results are doubtful; see the notes after them.", "structure": {"cell": {"a": 6.341, "b": 8.372, "c": 12.366}, "sites": [["C", "4a", 0.0235, 0.1794, 0.1755], ["C", "4a", 0.0422, 0.5949, 0.4089], ["C", "4a", 0.1025, 0.4437, 0.8282], ["C", "4a", 0.1147, 0.7229, 0.2307], ["C", "4a", 0.1725, 0.3553, 0.7331], ["C", "4a", 0.2374, 0.4643, 0.9278], ["H", "4a", 0.0653, 0.9589, 0.6573], ["H", "4a", 0.0922, 0.2513, 0.3917], ["H", "4a", 0.0552, 0.3065, 0.6779], ["H", "4a", 0.1363, 0.8533, 0.23], ["H", "4a", 0.1842, 0.2231, 0.1806], ["H", "4a", 0.1672, 0.3969, 0.9949], ["H", "4a", 0.1613, 0.6483, 0.0226], ["O", "4a", 0.0158, 0.6733, 0.132], ["O", "4a", 0.1795, 0.5268, 0.7352], ["O", "4a", 0.2369, 0.6296, 0.9536], ["Br", "4a", 0.1533, 0.0412, 0.9791]], "relaxed_in": "r²SCAN+rVV10", "starting_structure": "a measured one from the Crystallography Open Database"}, "values": {"stable_charges": null, "transition_levels": null, "formation_energy_with_fermi_level_at_valence_band_top_eV": null, "formation_energy_with_fermi_level_in_mid_gap_eV": null}, "ground_state": {"method": "r²SCAN+rVV10", "program": "our DFT code", "energy_above_hull_meV_per_atom": 347, "magnetic_order": "none"}, "notes_on_the_results": {"notes": ["The band edges are HSE06's, by our DFT code, 5.4 eV apart. Aligned by the mean electrostatic potential, HSE06's valence-band top lies 0.48 eV below r²SCAN+rVV10's, and its conduction-band bottom 0.50 eV above r²SCAN+rVV10's, whose gap is 4.40 eV with the supercell's settings. Unless it is said below, a deep level stays put while those edges move, so its depth changes by that edge's shift.", "The defect's levels aren't settled, since at a charge of 0 a run didn't finish or didn't settle.", "The study goes on without counting those runs of the defect, so none of the numbers below is settled. As the Fermi level rises through the gap, the defect's charge goes from +2 to 0, then −2. (+2/0) lies 0.25 eV above the valence-band top and 5.11 eV below the conduction-band bottom. It takes more than one electron at once (negative U), and there the charge +1 lies 0.27 eV higher. (0/−2) lies 4.51 eV above the valence-band top and 0.85 eV below the conduction-band bottom. It takes more than one electron at once (negative U), and there the charge −1 lies 0.29 eV higher.", "At a charge of 0, one H atom nearby moves 1.6 Å, into the empty site, and then has 1 C at 1.10 Å. At a charge of +2, one O atom nearby moves 2.2 Å, into the empty site, and then has 1 H at 0.99 Å, and 8 atoms have between them formed 4 H–O bonds of 0.99 to 1.21 Å. At a charge of −2, one H atom nearby moves 1.4 Å, into the empty site, and then has 1 C at 1.12 Å.", "Formation energy, not settled: −0.35 eV with the Fermi level in mid-gap (−0.86 eV at the valence-band top and −2.06 eV at the conduction-band bottom), with a chemical potential, counted from the element at 0 K, of 0.00 eV for C, in equilibrium with elemental C, solid (H₃O)Br·2H₂O from the Materials Project and solid (H₃O)Br·3H₂O from the Materials Project. By these energies the crystal can't form from Br₂, H₂ and O₂ at 1000 K and 1 bar (−1.08 eV for Br, −0.71 eV for H and −1.10 eV for O), so, of the growths that its competing phases allow, the one that needs the least of those gases is taken, whether or not it is the best. Where the energy is below zero, the defect would form until it had moved the Fermi level. These energies put the crystal 347 meV per atom above its competing phases of other formulas, so it is taken as level with them, which narrows the chemical potentials' range or fixes them.", "At a charge of −2 the defect can capture a hole from the valence-band top, which frees 4.22 eV. Its luminescence isn't settled, since its levels aren't, so these numbers are only for information. The atoms then rearrange, by 11.7 amu^½ Å in mass-weighted distance, and give 0.89 eV to phonons, so the emission peaks at 3.34 eV. Of that relaxation, 0.03 eV is the correction for the cell's size, mostly for the ions' polarisation beyond it. The motion and its forces are only those within the cell. An atom moves by 1.5 Å or more, so that distance is too long if a like site lies nearer. By the forces that set off that motion, the phonons' mean energy is 68 meV, and so the Huang–Rhys factor is 13. That makes the band 0.58 eV wide at half its height in the cold, and 0.62 eV at 300 K. The two states' parabolas cross 3.1 eV up, which is the classical barrier to capture without light. Any error in HSE06's gap passes into these energies. This capture is at the level (−1/−2), 4.22 eV above the valence-band top and 1.14 eV below the conduction-band bottom. That isn't among the levels above, since the state at a charge of −1 misses being stable by 0.29 eV where it comes nearest. In that state, with one unpaired electron and 74% of the atoms' spin on one C and one O, one H atom nearby moves 1.4 Å, into the empty site, and then has 1 C at 1.09 Å.", "At a charge of 0 at least one starting structure didn't settle, or rearranged the whole cell, and is left out. It didn't settle on every site, so a lower one may have been missed. That near the valence-band top, and at so high a charge, (+2/0) may not lie in the gap at all, given the error of the correction for the cell's size. (+2/0) lies inside r²SCAN+rVV10's own valence band, and is in the gap only if it really stays put while that edge moves to HSE06's.", "The remaining notes are on the crystal's structure and ground state.", "Its volume ends 5% smaller than in the measured structure from which it began. The calculation leaves out thermal and zero-point expansion."], "on_the_method": {"known_error": "This sort of defect wasn't checked systematically, but donors' levels deeper than 0.1 eV were 0.4 eV from measured ones on average, and anion vacancies' 0.6 eV; formation energies were 0.5 eV off for Schottky and Frenkel pairs, nearly all in halides, and a like calculation of neutral oxygen vacancies was 0.8 eV off."}}, "run_times": {"this_property": ["Our DFT code, r²SCAN single point, 2 runs (68 atoms): 13 s (18 k-points) and 17 s (72 k-points) on 16 vCPUs.", "Our DFT code, r²SCAN single point with band energies, 3 runs (68 atoms): from 9 s (18 k-points, bands at 4 k-points) to 26 s (18 k-points, bands at 36 k-points) on 16 vCPUs (AMD EPYC), summing to 53 s.", "Our DFT code, HSE06 single point (68 atoms, 12 k-points): 82 s on 32 vCPUs (Intel Xeon).", "Our DFT code, r²SCAN DFPT Γ-point phonons, permittivity and Born charges with their ground state (68 atoms, 18 k-points, further k-points of its own for the field's response): 2.6 min on 16 vCPUs (AMD EPYC).", "pydefect, finite-size charge corrections, 17 runs: 2 to 3 s each on 4 vCPUs, summing to 41 s.", "Its runs, timed or not, include those on the perfect crystal, and any on an element, but not those behind its hull of competing phases."]}}